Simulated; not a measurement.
{"material": "amorphous Si₇₉Ti₂₁ oxide", "family": "silicate glasses and oxynitrides", "design": {"base": "Si", "second": "Ti", "second_percent": 21, "third": null, "third_percent": 0, "fourth": null, "fourth_percent": 0, "nitrogen": 0}, "nominal_atomic_percent": {"O": 66.67, "Si": 26.33, "Ti": 7.0}, "method": "One cell of this glass, which learned potentials quenched from the melt and DFT then relaxed. One cell's values scatter about the glass's. Springs kept the hot anions from pairing. So fast a quench leaves more disorder than a real glass has, and the composition may really crystallise or unmix. VASP then calculated the cells in r²SCAN+rVV10 at one k-point, without spin. A cell counts as relaxed if no force is over 0.15 eV/Å. A learned potential proposes how the ions follow a strain or a field, and directions in which it slides are pinned. That can leave one cell's modulus a fifth too high. The moduli are Voigt's averages, an upper bound. Neighbours are counted within 1.32 times the cation's usual distance to its three nearest anions, and their means are over the cations. The mean bond length averages each kind of bond's median. The formation energy is from the elements' crystals and molecules, whose runs had their own cutoff and k-meshes, with no correction. The electrons' responses are plain r²SCAN's. The spectrum is of independent electrons on a finer mesh, with the empty bands raised by HSE06's shift. Tauc's line is fitted where α is 30,000 to 200,000 per cm, and no gap is given where it ends well below the cells' lowest transitions. The index is at 633 nm, from ε∞ in a finite field, with that spectrum's dispersion.", "check_against_measurements": {"summary": "Against measurements on dense films and bulk glasses of oxides and oxynitrides, this method's mean error, and its root-mean-square error in a change, were: density 1% low and 5% (45 cases); Young's modulus 18% low and 21% (29 cases); index 1% high and 3% (34 cases); dielectric constant κ 3% low and 37% (76 cases); Tauc gap 13% low and 23% (31 cases, and 1 with no value). Over amorphous materials of all sorts, they were 1% high and 2% for 50 bond lengths, and 1% high and 13% for 53 coordination numbers. No formation energy or thermal conductivity was compared.", "properties": {"density": {"bar": "met", "least_change_taken_as_resolved": "12%"}, "Young's modulus": {"bar": "missed, with an error in a change of 21% (23% among films), against a bar of 11% and 64% for predicting no change", "least_change_taken_as_resolved": "26%"}, "refractive index": {"bar": "missed, with an error in a change of 4.1% among films, against a bar of 3.5% and 19% for predicting no change", "least_change_taken_as_resolved": "7%"}, "dielectric constant κ": {"bar": "missed, with an error in a change of 37% (45% among films), against a bar of 15% and 90% for predicting no change", "least_change_taken_as_resolved": "57%"}, "Tauc gap": {"bar": "missed, with an error in a change of 23%, against a bar of 9% and 39% for predicting no change", "least_change_taken_as_resolved": "26%"}, "mean bond length": {"bar": "missed, with an error in a change of 2.7% among films, against a bar of 2% and 22% for predicting no change", "least_change_taken_as_resolved": "4%"}, "mean coordination number": {"bar": "missed, with an error in a change of 13% (15% among films), against a bar of 10% and 69% for predicting no change", "least_change_taken_as_resolved": "17%"}}}, "doubts": [], "atoms_in_the_cell": {"O": 66, "Si": 26, "Ti": 7}, "density_g_per_cm3": 2.316, "youngs_modulus_gpa": 63.087, "mean_coordination": 4.061, "mean_bond_length_angstrom": 1.664, "formation_energy_ev_per_atom": -3.028, "static_dielectric_constant": 4.748, "refractive_index": 1.568, "tauc_gap_ev": 4.967, "bulk_modulus_gpa": 36.045, "shear_modulus_gpa": 26.106, "electronic_dielectric_constant": 2.408, "hse06_gap_between_levels_at_gamma_ev": 4.26, "failures": [], "structure_from_the_learned_potential": {"cubic_cell_side_angstrom": 11.496, "positions_angstrom": {"O": [[4.382, 6.745, 6.55], [7.142, 9.779, 8.574], [1.947, 0.751, 2.752], [1.062, 5.796, 9.922], [1.733, 7.611, 2.655], [2.979, 1.005, 5.201], [6.56, 8.627, 10.987], [0.28, 3.383, 4.393], [6.869, 6.189, 0.547], [0.587, 2.594, 7.223], [5.244, 7.822, 4.088], [9.272, 3.756, 3.157], [7.688, 3.712, 0.924], [9.936, 9.9, 5.356], [2.705, 10.141, 4.103], [10.777, 3.864, 9.379], [8.888, 7.939, 0.522], [4.497, 0.501, 3.112], [2.739, 5.148, 0.771], [1.54, 1.47, 9.322], [0.688, 10.455, 9.506], [8.376, 7.61, 9.484], [9.419, 1.986, 7.479], [9.011, 10.591, 2.976], [3.98, 1.964, 10.091], [10.393, 1.226, 10.025], [6.854, 8.257, 2.114], [1.601, 5.212, 7.383], [7.428, 4.734, 10.002], [2.627, 2.484, 0.881], [10.511, 0.835, 4.233], [2.705, 3.9, 9.481], [9.625, 7.357, 6.204], [5.254, 4.139, 0.014], [4.834, 0.331, 0.447], [7.112, 3.025, 8.121], [11.007, 9.098, 7.633], [7.776, 0.613, 9.83], [10.602, 4.854, 6.213], [10.067, 5.942, 10.855], [10.871, 8.31, 10.225], [1.117, 0.424, 0.259], [3.487, 6.34, 8.984], [0.078, 2.292, 1.801], [3.505, 2.145, 7.49], [8.252, 5.357, 7.472], [5.366, 11.477, 9.239], [4.408, 7.233, 1.674], [2.603, 3.654, 5.545], [6.114, 4.933, 4.972], [6.652, 3.053, 3.23], [3.516, 5.667, 3.755], [9.578, 10.355, 9.465], [7.152, 0.583, 7.275], [7.616, 2.666, 5.601], [5.031, 2.583, 5.356], [4.718, 9.713, 2.095], [0.521, 8.302, 5.339], [5.657, 5.102, 8.116], [3.051, 11.017, 10.217], [5.778, 7.626, 8.679], [8.664, 1.6, 2.166], [6.813, 11.311, 1.908], [0.024, 10.022, 3.272], [10.529, 6.29, 8.361], [9.085, 11.241, 0.416]], "Si": [[9.236, 0.159, 10.361], [10.248, 10.759, 4.004], [8.034, 3.095, 2.373], [11.002, 5.438, 9.637], [9.555, 7.464, 10.627], [6.88, 11.361, 8.701], [8.392, 0.04, 1.845], [7.849, 2.045, 7.078], [2.182, 5.403, 8.828], [4.385, 0.392, 10.42], [10.921, 9.527, 9.165], [6.349, 3.322, 4.804], [7.289, 7.741, 0.668], [6.803, 4.681, 11.49], [3.041, 0.208, 3.806], [1.533, 0.071, 10.25], [5.3, 8.286, 2.541], [7.167, 4.6, 8.413], [3.504, 2.391, 5.852], [4.829, 6.485, 8.077], [1.427, 1.509, 1.439], [5.227, 11.227, 1.898], [9.725, 5.929, 7.001], [10.624, 8.642, 6.13], [2.881, 2.341, 8.923], [6.963, 8.423, 9.414]], "Ti": [[10.664, 2.509, 3.394], [0.796, 3.986, 6.102], [1.329, 8.961, 3.845], [4.832, 6.226, 4.88], [10.842, 2.282, 8.552], [2.94, 6.353, 2.186], [3.478, 3.775, 11.455]]}}, "structure_relaxed_by_dft": {"cubic_cell_side_angstrom": 11.499, "positions_angstrom": {"O": [[4.367, 6.752, 6.547], [7.139, 9.776, 8.57], [1.945, 0.751, 2.754], [1.055, 5.792, 9.946], [1.748, 7.637, 2.645], [2.968, 1.029, 5.2], [6.562, 8.635, 10.987], [0.297, 3.365, 4.404], [6.876, 6.197, 0.547], [0.602, 2.568, 7.213], [5.239, 7.826, 4.095], [9.281, 3.752, 3.164], [7.706, 3.722, 0.921], [9.944, 9.898, 5.352], [2.715, 10.148, 4.119], [10.79, 3.852, 9.38], [8.893, 7.958, 0.523], [4.499, 0.506, 3.118], [2.732, 5.154, 0.773], [1.544, 1.486, 9.34], [0.689, 10.468, 9.499], [8.385, 7.615, 9.487], [9.421, 1.982, 7.468], [9.025, 10.591, 2.966], [3.994, 1.97, 10.092], [10.412, 1.215, 10.009], [6.85, 8.261, 2.115], [1.588, 5.192, 7.411], [7.42, 4.746, 9.999], [2.613, 2.473, 0.863], [10.505, 0.836, 4.244], [2.71, 3.907, 9.509], [9.64, 7.349, 6.2], [5.259, 4.14, 0.015], [4.84, 0.342, 0.454], [7.115, 3.023, 8.126], [11.015, 9.097, 7.629], [7.784, 0.61, 9.823], [10.598, 4.834, 6.224], [10.062, 5.942, 10.863], [10.884, 8.311, 10.223], [1.096, 0.412, 0.269], [3.486, 6.338, 8.991], [0.067, 2.295, 1.809], [3.506, 2.163, 7.497], [8.25, 5.359, 7.472], [5.373, 11.476, 9.253], [4.413, 7.226, 1.672], [2.611, 3.679, 5.557], [6.119, 4.945, 4.972], [6.656, 3.064, 3.226], [3.508, 5.67, 3.755], [9.582, 10.351, 9.462], [7.149, 0.583, 7.271], [7.615, 2.671, 5.6], [5.033, 2.593, 5.358], [4.712, 9.715, 2.094], [0.532, 8.305, 5.332], [5.646, 5.091, 8.101], [3.047, 11.035, 10.234], [5.791, 7.605, 8.681], [8.653, 1.598, 2.168], [6.816, 11.298, 1.909], [0.041, 10.041, 3.271], [10.529, 6.281, 8.37], [9.089, 11.251, 0.408]], "Si": [[9.247, 0.159, 10.353], [10.255, 10.76, 4.001], [8.041, 3.099, 2.37], [10.999, 5.429, 9.649], [9.563, 7.471, 10.634], [6.88, 11.359, 8.698], [8.394, 0.036, 1.838], [7.848, 2.046, 7.077], [2.177, 5.403, 8.851], [4.39, 0.398, 10.429], [10.931, 9.529, 9.161], [6.35, 3.33, 4.801], [7.294, 7.75, 0.668], [6.808, 4.688, 11.493], [3.04, 0.216, 3.813], [1.525, 0.081, 10.258], [5.294, 8.285, 2.545], [7.159, 4.602, 8.411], [3.506, 2.407, 5.859], [4.823, 6.48, 8.073], [1.416, 1.506, 1.44], [5.228, 11.229, 1.902], [9.726, 5.925, 7.006], [10.636, 8.639, 6.125], [2.888, 2.353, 8.934], [6.966, 8.42, 9.413]], "Ti": [[10.668, 2.506, 3.406], [0.796, 3.98, 6.109], [1.34, 8.973, 3.843], [4.824, 6.228, 4.878], [10.849, 2.279, 8.535], [2.936, 6.362, 2.186], [3.478, 3.78, 11.472]]}}, "run_times": ["melt and quench on the learned potential PET-MAD-S 1.6 (with VASP's single points, to correct its pressure), 5 runs (99 to 102 atoms): 6,214 to 8,529 s each on 4 vCPUs (AMD EPYC).", "r²SCAN+rVV10 relaxation in VASP, 6 runs (99 to 102 atoms): 261 to 1,755 s each on 16 vCPUs (AMD EPYC, Intel Xeon).", "r²SCAN response to a field in VASP, 4 runs (99 to 102 atoms): 995 to 1,999 s each on 16 vCPUs (AMD EPYC, Intel Xeon).", "r²SCAN response to a field in VASP (again, by damped steps, as the Born charges had missed their sum rule), 3 runs (99 to 102 atoms): 1,167 to 2,003 s each on 16 vCPUs (AMD EPYC, Intel Xeon).", "r²SCAN+rVV10 force constants in VASP, 4 runs (99 to 102 atoms): 426 to 1,009 s each on 16 vCPUs (AMD EPYC, Intel Xeon).", "r²SCAN+rVV10 elastic constants in VASP, 6 runs (99 to 102 atoms): 808 to 1,537 s each on 16 vCPUs (AMD EPYC, Intel Xeon).", "HSE06 levels in VASP, 4 runs (99 to 102 atoms): 139 to 212 s each on 16 vCPUs (AMD EPYC, Intel Xeon).", "r²SCAN optical spectrum in VASP, 4 runs (99 to 102 atoms): 468 to 891 s each on 16 vCPUs (AMD EPYC, Intel Xeon).", "r²SCAN response to a field in VASP (again, by damped steps, as the Born charges had missed their sum rule), with no result: 2,226 s on 16 vCPUs (AMD EPYC).", "melt and quench on the learned potential PET-MAD-S 1.6 (99 atoms): 4,673 s on 4 vCPUs (AMD EPYC)."]}